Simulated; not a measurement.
{"formula": "CsK2Ca2Cl7", "space_group": "I4/mmm", "property": "band gap", "method": {"name": "HSE06, without phonons or spin–orbit coupling, but for the values that name the coupling", "program": "dft"}, "notes": ["Coordinates of k are in the reciprocal axes of the conventional cell."], "values": {"band_gap_eV": 6.36, "gap_type": "indirect", "valence_top_at": "zone-boundary point k = (0.5, 0.5, 0)", "conduction_bottom_at": "Γ", "least_direct_gap_eV": 6.5, "least_direct_gap_at": "Γ", "band_gap_with_spin_orbit_eV": 6.36}, "structure": {"cell": {"a": 5.323, "c": 26.316}, "sites": [["Cs", "2a", 0, 0, 0], ["K", "4e", 0, 0, 0.1817], ["Ca", "4e", 0, 0, 0.3964], ["Cl", "2b", 0, 0, 0.5], ["Cl", "4e", 0, 0, 0.296], ["Cl", "8g", 0, 0.5, 0.101]], "relaxed_in": "r²SCAN+rVV10", "starting_structure": "a calculated one, made by putting other elements into a structure from the Materials Project or the Crystallography Open Database and relaxing it with the learned potential PET-OMat"}, "ground_state": {"method": "r²SCAN+rVV10", "program": "dft", "energy_above_hull_meV_per_atom": 34, "band_gap_eV": 5.65, "magnetic_order": "none"}, "notes_on_the_results": {"notes": ["Spin–orbit coupling doesn't change the gap in r²SCAN on this structure, and so is taken not to change HSE06's."], "on_the_method": {"known_error": "In our tests on 19 halides to which it gave over 6 eV, HSE06 was 2 eV narrower than the measured gap on average."}}, "run_times": {"this_property": ["HSE06 single point with band energies (12 atoms, 25 k-points, bands at 4 k-points): 18 s on 16 vCPUs (Intel Xeon).", "r²SCAN single point, 2 runs (12 atoms): 5 s (25 k-points) and 9 s (100 k-points) on 4 vCPUs (AMD EPYC).", "r²SCAN single point with band energies, 2 runs (12 atoms, 25 k-points): 8 s (bands at 7 k-points) and 12 s (bands at 32 k-points) on 4 vCPUs.", "r²SCAN+SOC single point with band energies (12 atoms, 25 k-points, with a search for the band edges over many further k-points): 11 s on 16 vCPUs (Intel Xeon).", "Together these used 10 vCPU-minutes.", "Of these, the runs added for a study of the band edges with spin–orbit coupling (methods run: r²SCAN, r²SCAN+SOC) used 5.2 vCPU-minutes.", "A calculation may also rest on runs that weren't added for it."]}}